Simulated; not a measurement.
{"formula": "Rb3Ce2TbS6", "space_group": "C2/m", "property": "magnetic ground state among collinear orders", "method": {"name": "r²SCAN+rVV10", "program": "our DFT code", "known_error": "On compounds of Ce, Yb and the actinides in our tests, it told rightly whether a magnet has a net moment or is an antiferromagnet in 29 of 41, and gave moments to 30 of 43 that have no magnetic order. Its competing phases and elements may have used any of our builds. Put on one zero, their energies agreed within 0.13 meV per atom in nine of ten, but about one magnetic run in fifty ended in another state."}, "notes": ["The moments are spins alone, and a site's is that within a sphere whose radius is about 0.4 of its atom's shortest bond.", "Tb is calculated as trivalent, with its 4f electrons held in the core, so their moment and levels are left out. Its PAW file is pslibrary's, regenerated with an added f projector that was set by agreement with VASP.", "r²SCAN leaves the 4f electron of trivalent Ce at the Fermi level, which can make an insulator a metal. A partly filled 4f shell has several states in r²SCAN, and a calculation can end in one that is up to 0.1 eV per atom above the lowest.", "Beside the open 4f shell of trivalent Ce, Eu or Yb, the gap in r²SCAN+rVV10 usually opens at the 4f levels, and was 4 to 8 times too narrow in our tests on five oxides.", "The moment on Ce is the spin alone, without the orbital moment, which opposes the spin and is usually larger."], "caution": "Some of these results are doubtful; see the notes after them.", "structure": {"cell": {"a": 7.241, "b": 12.542, "c": 7.98, "beta": 107.61}, "sites": [["Rb", "2a", 0, 0, 0], ["Rb", "4g", 0, 0.3322, 0], ["Ce", "4h", 0, 0.1666, 0.5], ["Tb", "2d", 0, 0.5, 0.5], ["S", "4i", 0.2416, 0, 0.6978], ["S", "8j", 0.228, 0.3378, 0.6974]], "relaxed_in": "r²SCAN+rVV10", "starting_structure": "a calculated one from the Alexandria database"}, "values": {"magnetic_order_without_the_4f_moments_of_Tb": "ferromagnetic", "kind_of_order_is_decided_in_this_method": false, "net_moment_without_the_4f_moments_of_Tb_μB_per_formula_unit": 2.0, "magnetisation_without_the_4f_moments_of_Tb_T": 0.067, "site_moments_without_the_4f_moments_of_Tb_μB": {"Ce": 0.99}}, "ground_state": {"method": "r²SCAN+rVV10", "program": "our DFT code", "energy_above_hull_meV_per_atom": 3}, "notes_on_the_results": {"notes": ["The magnetic order is undecided, since the lowest states are too close to rank with confidence. One of them has opposed spins and no net moment, and the values are for another.", "This is the lowest state found from 13 collinear starts. With the full k-points, and relaxed only where that promised a gain, the best other state, in which the share of Ce–Ce pairs that are opposed is all at 4.18 Å and none at 7.98 Å, lies 0.3 meV per Ce higher. The gap depends on the order: in r²SCAN+rVV10 and on the same k-points, another state, with opposed spins and no net moment, has a gap that is 0.11 eV wider."]}}